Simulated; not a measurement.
{"material": "monolayer GeSe on Ir(110)", "family": "contacts to monolayer semiconductors", "design": {"channel": "GeSe", "contact": "Ir", "face": "(110)"}, "system": "monolayer GeSe on Ir(110)", "channel": "GeSe", "contact": "Ir", "contact_structure": "fcc", "contact_face": "(110)", "method": "One unstrained sheet on a slab of the contact, relaxed in r²SCAN+rVV10 by our DFT code, with 0.1 eV of Gaussian smearing, from a structure that the learned potential PET-MAD had chosen and relaxed. The Fermi level and the electrostatic potential are from r²SCAN+rVV10 single points in our DFT code. The work of separation is from r²SCAN+rVV10 single points on the whole and its two parts, in our DFT code. The free sheet's HSE06 band edges, from our DFT code, with corrections for spin–orbit coupling and the k-mesh from r²SCAN+rVV10 in VASP 6.6.1 (our patched build), are placed by the electrostatic potential at the sheet's innermost atoms. The values are the cells' weighted mean. The sheet can shift the work function even of this contact's underside, so that is taken from a single point on each bare slab, with the contact's atoms left in place, in r²SCAN+rVV10 in our DFT code. The change in the vacuum level is counted from that bare underside too, so it includes any change that the sheet makes by moving the contact's top atoms.", "check_against_measurements": {"summary": "Against published spectra of 18 monolayers on clean conductors (such as those of Bruix et al.), hole barriers were 0.20 eV off (root mean square, and 0.64 at worst), and the change from one channel to another 0.13 eV off, while three monolayer transistors' electron barriers (Xing et al. and Liu et al.) were 0.16 to 0.63 eV under the calculated ones. The change from one contact to another is much less sure: in those spectra it was 0.23 eV off, no better than predicting no change (0.20), and in devices, mostly of thicker flakes that were calculated as one sheet, it was 0.34 eV off against 0.42, a gain that rests on one laboratory's series, with only 5 of 14 large calculated changes measured at half their size or more. One more measured contact gave no result, as its relaxation didn't settle. A later comparison, with one spectrum each of MoSSe, WSSe, PtTe₂, phosphorene, arsenene and PbI₂ (such as that of Sakano et al.), was worse: their hole barriers were 0.38 eV off (0.73 for phosphorene), and a change of channel 0.41 eV, against 0.73 for predicting none. Beyond those, only the dichalcogenides of Mo and W, PtSe₂, InSe and GaSe were compared. The other properties, the metallic compounds and most of the other contacts weren't.", "properties": {"electron barrier": {"bar": "missed, with an error of 0.23 eV in a change of contact in spectra, against 0.20 for predicting no change, though it met the bar in devices and, over all the spectra, for a change of channel", "least_change_taken_as_resolved": "0.45 eV"}, "hole barrier": {"bar": "missed, with an error of 0.23 eV in a change of contact in spectra, against 0.20 for predicting no change, though it met the bar in devices and, over all the spectra, for a change of channel", "least_change_taken_as_resolved": "0.45 eV"}}, "failed": {"a barrier's change between two contacts, against spectra": "an error in a change of 0.23 eV, against a bar of 0.40 and 0.20 for predicting no change, though it beat that against devices"}}, "limits": "This is an ideal, clean and static contact to an undoped sheet, unlike a metal that is evaporated straight onto one. The free sheet's edges are moved rigidly, which leaves out the contact's screening of the gap and the mixing of their states. Barriers read from transistors can be far lower. Only pure Fe, Co and Ni have spin, and no charge density wave is looked for, though a contact's free top layer can relax into one. A thin slab's work function and the change in its vacuum level swing with its thickness, and the sheet can settle differently on each slab. Here the two slabs' changes are 0.03 eV apart (0.7% of the work function).", "caution": "Some of these results are doubtful; see the notes after them.", "definitions": "The electron barrier is the sheet's conduction edge less the Fermi level, and the hole barrier the Fermi level less its valence edge. The spacing is between the two facing planes of atoms. Each element of the sheet's lower face counts as a plane of its own, and the spacing is to the mean height of whichever lies lower. The work of separation parts the two without letting either relax.", "free_sheet": {"structure": "puckered", "lattice_A": [3.768, 4.628], "ionisation_energy_eV": 5.114, "electron_affinity_eV": 3.244}, "values": {"electron_barrier_eV": 1.092, "hole_barrier_eV": 0.778, "work_function_of_slab_underside_eV": 4.95, "vacuum_level_change_on_adding_sheet_eV": -0.307, "rigid_work_of_separation_J_per_m2": 4.885, "spacing_between_outer_planes_A": 1.098}, "cells": [{"contact_thickness": "6 planes", "contact_strains": [0.0244, -0.017], "area_A2": 52.32, "weight": 0.5, "values": {"electron_barrier_eV": 1.07, "hole_barrier_eV": 0.801, "work_function_of_slab_underside_eV": 4.937, "vacuum_level_change_on_adding_sheet_eV": -0.325, "rigid_work_of_separation_J_per_m2": 4.809, "spacing_between_outer_planes_A": 1.115}, "largest_force_eV_per_A": 0.023, "structure_from_learned_potential": {"cell_A": [[3.768, 0.0, 0.0], [0.0, 13.884, 0.0], [0.0, 0.0, 25.881]], "symbols": ["Ge", "Ge", "Se", "Se", "Ge", "Ge", "Se", "Se", "Ge", "Ge", "Se", "Se", "Ir", "Ir", "Ir", "Ir", "Ir", "Ir", "Ir", "Ir", "Ir", "Ir", "Ir", "Ir", "Ir", "Ir", "Ir", "Ir", "Ir", "Ir", "Ir", "Ir", "Ir", "Ir", "Ir", "Ir", "Ir", "Ir", "Ir", "Ir", "Ir", "Ir"], "positions_A": [[2.025, 12.802, 14.979], [3.945, 14.868, 18.042], [2.132, 13.242, 17.635], [4.374, 15.394, 15.604], [1.96, 18.094, 14.832], [3.598, 19.78, 17.909], [1.806, 18.104, 17.303], [4.284, 20.761, 15.657], [1.912, 23.32, 14.804], [3.816, 23.711, 18.881], [1.949, 22.095, 18.852], [4.358, 24.612, 16.31], [0.12, -0.017, 13.769], [0.001, 2.807, 13.683], [0.042, 5.532, 13.705], [-0.019, 8.279, 13.679], [-0.201, 11.095, 13.839], [1.896, 12.517, 12.261], [1.906, 1.395, 12.273], [1.899, 4.169, 12.231], [1.879, 6.927, 12.26], [1.859, 9.717, 12.25], [0.0, 11.107, 11.001], [0.0, 0.0, 11.001], [0.0, 2.777, 11.001], [0.0, 5.553, 11.001], [0.0, 8.33, 11.001], [1.884, 9.718, 9.582], [1.884, 12.495, 9.582], [1.884, 1.388, 9.582], [1.884, 4.165, 9.582], [1.884, 6.942, 9.582], [3.768, 8.33, 8.19], [3.768, 11.107, 8.19], [3.768, 0.0, 8.19], [3.768, 2.777, 8.19], [3.768, 5.553, 8.19], [1.884, 6.942, 7.0], [1.884, 9.718, 7.0], [1.884, 12.495, 7.0], [1.884, 1.388, 7.0], [1.884, 4.165, 7.0]]}, "structure_after_dft": {"cell_A": [[3.768, 0.0, 0.0], [0.0, 13.884, 0.0], [0.0, 0.0, 25.881]], "symbols": ["Ge", "Ge", "Se", "Se", "Ge", "Ge", "Se", "Se", "Ge", "Ge", "Se", "Se", "Ir", "Ir", "Ir", "Ir", "Ir", "Ir", "Ir", "Ir", "Ir", "Ir", "Ir", "Ir", "Ir", "Ir", "Ir", "Ir", "Ir", "Ir", "Ir", "Ir", "Ir", "Ir", "Ir", "Ir", "Ir", "Ir", "Ir", "Ir", "Ir", "Ir"], "positions_A": [[2.037, 12.83, 14.952], [3.894, 14.926, 18.026], [2.12, 13.285, 17.62], [4.402, 15.4, 15.592], [1.976, 18.107, 14.79], [3.541, 19.787, 17.928], [1.792, 18.138, 17.271], [4.299, 20.746, 15.656], [1.908, 23.298, 14.783], [3.778, 23.801, 18.788], [1.918, 22.19, 18.725], [4.406, 24.647, 16.273], [0.118, -0.001, 13.751], [-0.006, 2.803, 13.67], [0.035, 5.543, 13.692], [-0.005, 8.288, 13.678], [-0.218, 11.094, 13.845], [1.884, 12.507, 12.259], [1.893, 1.391, 12.266], [1.884, 4.162, 12.225], [1.875, 6.932, 12.256], [1.854, 9.728, 12.244], [0.0, 11.107, 10.996], [0.0, 0.0, 10.996], [0.0, 2.777, 10.996], [0.0, 5.553, 10.996], [0.0, 8.33, 10.996], [1.884, 9.718, 9.601], [1.884, 12.495, 9.601], [1.884, 1.388, 9.601], [1.884, 4.165, 9.601], [1.884, 6.942, 9.601], [3.768, 8.33, 8.205], [3.768, 11.107, 8.205], [3.768, 0.0, 8.205], [3.768, 2.777, 8.205], [3.768, 5.553, 8.205], [1.884, 6.942, 7.023], [1.884, 9.718, 7.023], [1.884, 12.495, 7.023], [1.884, 1.388, 7.023], [1.884, 4.165, 7.023]]}}, {"contact_thickness": "7 planes", "contact_strains": [0.0244, -0.017], "area_A2": 52.32, "weight": 0.5, "values": {"electron_barrier_eV": 1.115, "hole_barrier_eV": 0.755, "work_function_of_slab_underside_eV": 4.962, "vacuum_level_change_on_adding_sheet_eV": -0.29, "rigid_work_of_separation_J_per_m2": 4.96, "spacing_between_outer_planes_A": 1.081}, "largest_force_eV_per_A": 0.018, "structure_from_learned_potential": {"cell_A": [[3.768, 0.0, 0.0], [0.0, 13.884, 0.0], [0.0, 0.0, 27.278]], "symbols": ["Ge", "Ge", "Se", "Se", "Ge", "Ge", "Se", "Se", "Ge", "Ge", "Se", "Se", "Ir", "Ir", "Ir", "Ir", "Ir", "Ir", "Ir", "Ir", "Ir", "Ir", "Ir", "Ir", "Ir", "Ir", "Ir", "Ir", "Ir", "Ir", "Ir", "Ir", "Ir", "Ir", "Ir", "Ir", "Ir", "Ir", "Ir", "Ir", "Ir", "Ir", "Ir", "Ir", "Ir", "Ir", "Ir"], "positions_A": [[2.013, 12.806, 16.358], [3.904, 14.871, 19.392], [2.094, 13.238, 18.984], [4.379, 15.403, 16.97], [1.954, 18.092, 16.192], [3.572, 19.768, 19.273], [1.789, 18.09, 18.658], [4.272, 20.759, 17.028], [1.875, 23.328, 16.172], [3.79, 23.644, 20.278], [1.922, 22.022, 20.263], [4.347, 24.551, 17.748], [0.122, -0.034, 15.164], [-0.005, 2.813, 15.058], [0.037, 5.528, 15.082], [-0.036, 8.286, 15.062], [-0.26, 11.095, 15.295], [1.908, 12.514, 13.635], [1.908, 1.39, 13.65], [1.9, 4.171, 13.6], [1.876, 6.93, 13.633], [1.86, 9.724, 13.625], [0.0, 11.107, 12.323], [0.0, 0.0, 12.323], [0.0, 2.777, 12.323], [0.0, 5.553, 12.323], [0.0, 8.33, 12.323], [1.884, 9.718, 10.957], [1.884, 12.495, 10.957], [1.884, 1.388, 10.957], [1.884, 4.165, 10.957], [1.884, 6.942, 10.957], [3.768, 8.33, 9.597], [3.768, 11.107, 9.597], [3.768, 0.0, 9.597], [3.768, 2.777, 9.597], [3.768, 5.553, 9.597], [1.884, 6.942, 8.214], [1.884, 9.718, 8.214], [1.884, 12.495, 8.214], [1.884, 1.388, 8.214], [1.884, 4.165, 8.214], [3.768, 5.553, 7.0], [3.768, 8.33, 7.0], [3.768, 11.107, 7.0], [3.768, 0.0, 7.0], [3.768, 2.777, 7.0]]}, "structure_after_dft": {"cell_A": [[3.768, 0.0, 0.0], [0.0, 13.884, 0.0], [0.0, 0.0, 27.278]], "symbols": ["Ge", "Ge", "Se", "Se", "Ge", "Ge", "Se", "Se", "Ge", "Ge", "Se", "Se", "Ir", "Ir", "Ir", "Ir", "Ir", "Ir", "Ir", "Ir", "Ir", "Ir", "Ir", "Ir", "Ir", "Ir", "Ir", "Ir", "Ir", "Ir", "Ir", "Ir", "Ir", "Ir", "Ir", "Ir", "Ir", "Ir", "Ir", "Ir", "Ir", "Ir", "Ir", "Ir", "Ir", "Ir", "Ir"], "positions_A": [[2.02, 12.812, 16.32], [3.844, 14.904, 19.377], [2.072, 13.258, 18.969], [4.385, 15.39, 16.952], [1.96, 18.097, 16.151], [3.512, 19.763, 19.285], [1.763, 18.112, 18.638], [4.262, 20.754, 17.022], [1.877, 23.31, 16.153], [3.725, 23.697, 20.195], [1.864, 22.082, 20.19], [4.383, 24.558, 17.733], [0.114, -0.023, 15.144], [-0.01, 2.813, 15.056], [0.034, 5.534, 15.082], [-0.024, 8.297, 15.056], [-0.248, 11.089, 15.299], [1.896, 12.503, 13.626], [1.885, 1.388, 13.625], [1.885, 4.163, 13.587], [1.865, 6.932, 13.616], [1.856, 9.733, 13.614], [0.0, 11.107, 12.316], [0.0, 0.0, 12.316], [0.0, 2.777, 12.316], [0.0, 5.553, 12.316], [0.0, 8.33, 12.316], [1.884, 9.718, 10.96], [1.884, 12.495, 10.96], [1.884, 1.388, 10.96], [1.884, 4.165, 10.96], [1.884, 6.942, 10.96], [3.768, 8.33, 9.615], [3.768, 11.107, 9.615], [3.768, 0.0, 9.615], [3.768, 2.777, 9.615], [3.768, 5.553, 9.615], [1.884, 6.942, 8.23], [1.884, 9.718, 8.23], [1.884, 12.495, 8.23], [1.884, 1.388, 8.23], [1.884, 4.165, 8.23], [3.768, 5.553, 7.023], [3.768, 8.33, 7.023], [3.768, 11.107, 7.023], [3.768, 0.0, 7.023], [3.768, 2.777, 7.023]]}}], "notes_on_the_results": {"notes": ["in the first cell, the atoms of the sheet's two lowest planes lie from 1.06 to 2.55 Å over the contact's top plane, and the barriers are means over places that differ by up to 0.28 eV", "in the second cell, the atoms of the sheet's two lowest planes lie from 1.02 to 2.61 Å over the contact's top plane, and the barriers are means over places that differ by up to 0.36 eV", "a bond in the sheet has changed by over 10%, so the barriers only say where the free sheet's edges would lie"]}, "run_times": ["starting structure from the learned potential PET-MAD, 2 runs (42 to 47 atoms): 39 to 53 s each on 16 vCPUs (Intel Xeon).", "r²SCAN+rVV10 relaxation in our DFT code, 2 runs (42 to 47 atoms): 288 to 334 s each on 16 vCPUs (AMD EPYC).", "r²SCAN+rVV10 single point in our DFT code, 2 runs (42 to 47 atoms): 128 to 139 s each on 16 vCPUs (AMD EPYC, Intel Xeon).", "r²SCAN+rVV10 single points on the whole and its two parts in our DFT code, 2 runs (42 to 47 atoms): 176 to 234 s each on 16 vCPUs (AMD EPYC).", "single point in r²SCAN+rVV10, in our DFT code, 2 runs (30 to 35 atoms): 121 to 154 s each on 8 vCPUs (AMD EPYC, Intel Xeon)."]}